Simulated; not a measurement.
{"formula": "ZrTaN3", "space_group": "Pnma", "property": "orbital make-up of the electronic states", "method": {"name": "r²SCAN, with Löwdin's projections of the states", "program": "our DFT code", "known_error": "In our tests on 61 crystals, our DFT code and VASP agreed within 0.05 eV on a centre and 1 point on a share nine times in ten, but another choice of orbitals often changes a share by 10 to 60% of itself, and typically moves a centre by 0.1 eV, or by 0.3 for an early metal's d and 0.7 for a metal's p."}, "notes": ["Our DFT code projects the states on free atoms' orbitals, made orthogonal by Löwdin's method, and our own script averages over energy, so counts and shares are approximate.", "A shell's centre is the mean energy of the middle 80% of its filled states, over all its element's atoms, and its marks are the means around their 10% and 90% points. Its count includes its share of the bonds, so a formally empty shell has one too.", "What a shell has below the lowest energy that is counted, as in the 2s bands of N, O and F, is left out, so its count can be short.", "Energies are from the valence-band top, and states are counted down to −12 eV. A shell may have gaps between its marks, so its centre is a mean and needn't be a level. Weight in a distant band can pull a mark far out, and the centre too.", "The shares of the highest filled and the lowest empty state are means over any states that are degenerate with them. Those within 0.3 eV can differ, since a flatter band nearby can outweigh that state.", "The rest of the states lies in shells that aren't named, such as most elements' outer s, or in no orbital, as between the atoms. Most metals' empty p shells aren't projected on, so their neighbours' counts and shares take in part of that weight.", "These states are calculated without spin–orbit coupling, which would split Ta 5d."], "caution": "The crystal's structure or ground state is in some doubt; see the notes after the results.", "values": {"filled_shells": {"Zr 4d": {"electrons_per_atom": 2.1, "centre_eV": -3.96, "lower_mark_eV": -6.0, "upper_mark_eV": -1.8}, "Ta 5d": {"electrons_per_atom": 2.6, "centre_eV": -4.32, "lower_mark_eV": -6.2, "upper_mark_eV": -1.9}, "N 2p": {"electrons_per_atom": 4.1, "centre_eV": -3.48, "lower_mark_eV": -5.9, "upper_mark_eV": -1.2}}, "shares_within_0.3_eV_of_the_valence_band_top_percent": {"N 2p": 89, "Ta 5d": 5, "Zr 4d": 3, "the rest": 4}, "shares_within_0.3_eV_of_the_conduction_band_bottom_percent": {"N 2p": 41, "Zr 4d": 35, "Ta 5d": 18, "the rest": 6}, "shares_of_the_highest_filled_state_percent": {"N 2p": 94, "Ta 5d": 3, "the rest": 3}, "shares_of_the_lowest_empty_state_percent": {"N 2p": 52, "Zr 4d": 30, "Ta 5d": 12, "the rest": 6}}, "structure": {"cell": {"a": 5.736, "b": 3.095, "c": 12.09}, "sites": [["Zr", "4c", 0.158, 0.25, 0.2024], ["Ta", "4c", 0.2552, 0.25, 0.9499], ["N", "4c", 0.0323, 0.25, 0.3996], ["N", "4c", 0.1432, 0.25, 0.785], ["N", "4c", 0.3717, 0.25, 0.562]], "relaxed_in": "r²SCAN", "starting_structure": "a calculated one from the Alexandria database"}, "ground_state": {"method": "r²SCAN", "program": "our DFT code", "energy_above_hull_meV_per_atom": 54, "magnetic_order": "none"}, "notes_on_the_results": {"notes": ["The remaining notes are on the crystal's structure and ground state.", "In r²SCAN, a gap as narrow as this crystal's is often half the real one, or less."]}, "run_times": {"this_property": ["Our DFT code, r²SCAN single point with density of states (20 atoms, 150 k-points, 900-point k-mesh for the density of states): 33 s on 16 vCPUs (AMD EPYC)."]}}